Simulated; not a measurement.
{"formula": "RbKPaCl6", "space_group": "P-31c", "property": "magnetic ordering temperature, exchange couplings and magnons", "method": {"name": "r²SCAN+rVV10 fit to collinear orders' energies, with a classical Monte Carlo", "program": "The DFT code and UppASD 6.0.2", "known_error": "Our tests had too few crystals with such spins to give its error."}, "notes": ["These values belong to the calculated collinear order, which may well not be the real one, and another order would have others.", "The couplings are from the energies of collinear orders, with the relaxed crystal held. 9 runs were made, in cells of up to 36 atoms. The k-meshes have 9 to 18 points.", "The remaining notes are on the crystal's structure and ground state.", "Few compounds of Pa have been made, so a missing competing phase is likelier than usual.", "A partly filled 5f shell has several states in r²SCAN, and a calculation can end in one that is up to 0.1 eV per atom above the lowest, with another gap and another ranking of the magnetic orders.", "r²SCAN puts the filled 5f levels of protactinium too high and the empty ones too low, so the real gap may be much wider than r²SCAN's, as it was by 1.5 to 2 eV in our tests of three dioxides.", "With spin–orbit coupling a gap in r²SCAN+rVV10 is usually too narrow, so it needn't be nearer the real one than the gap without.", "r²SCAN+rVV10 can choose the wrong magnetic order, or give one to a crystal that really has none."], "caution": "Some of these results are doubtful; see the notes after them.", "structure": {"cell": {"a": 7.716, "c": 12.314}, "sites": [["Rb", "2b", 0, 0, 0], ["K", "2c", "1/3", "2/3", 0.25], ["Pa", "2d", "2/3", "1/3", 0.25], ["Cl", "12i", 0.0447, 0.3882, 0.6282]], "relaxed_in": "r²SCAN+rVV10", "starting_structure": "a calculated one from the Alexandria database"}, "values": {"curie_temperature_K": null}, "ground_state": {"method": "r²SCAN+rVV10", "program": "dft", "energy_above_hull_meV_per_atom": 32, "magnetic_order": "ferromagnetic", "kind_of_order_is_decided_in_this_method": false}, "notes_on_the_results": {"notes": ["Because of the f moments of Pa, none of the figures below is given as a value.", "They are fitted to E = −Σ J e·e over pairs of unit vectors, so a positive J favours parallel spins. There are 2 couplings, out to 7.7 Å, which take in those of longer bonds. The fit misses the energies by 0.00 meV per spin, where those energies span 0.02 meV per spin. The spins are Pa 1.0 μB, by the orders' net moments. Spin–orbit coupling is left out, and the functional describes the f moments of Pa badly, so what follows may be far from the truth.", "No coupling reaches 0.01 meV, so its spins are as good as free, and there are no values.", "The remaining notes are on the crystal's structure and ground state.", "The ground state's moments on protactinium are the spins alone, without the orbital moments that spin–orbit coupling brings. The real moments on protactinium, and their order, may be quite different, or they may vanish.", "The magnetic order is undecided, since the lowest states are too close to rank with confidence. The spins lie 7.6 Å or more apart and hardly couple, so they would be paramagnetic at all but the lowest temperatures."]}, "run_times": {"this_property": ["r²SCAN+rVV10 single point, 2 runs (18 atoms, 18 k-points, spin-polarised): 33 to 45 s each on 4 vCPUs (Intel Xeon).", "r²SCAN+rVV10 single point, 7 runs (36 atoms, spin-polarised): from 10 s to 51 s (both of those: 9 k-points) on 16 vCPUs, summing to 2.9 min.", "Together these used 51 vCPU-minutes."]}}